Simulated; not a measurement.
{"formula": "BaZnSb2", "space_group": "I4/mmm", "property": "relaxed structure and formation energy", "method": {"name": "r²SCAN+rVV10", "program": "dft"}, "notes": ["A learned potential took the relaxation's first steps, and DFT finished it. No distortion of lower symmetry was looked for, except any that an order of spins or orbitals brings, so the crystal may be unstable against one.", "The values with spin–orbit coupling rest on a further run, with no atom moved. All the others leave it out.", "The hull is built from a list of measured and predicted phases of these elements, in the same method. Most of those were relaxed by a learned potential and then loosely by DFT, which in a few left the potential's cell as it was.", "The states at the Fermi level are averaged over about 0.1 eV.", "A label such as Sb1 counts that element's sites, in the structure's order.", "The formation energy is relative to bcc Ba, hcp Zn and rhombohedral Sb.", "The relaxed crystal is itself among the listed phases, one from the Materials Project."], "structure": {"cell": {"a": 4.446, "c": 24.06}, "sites": [["Ba", "4e", 0, 0, 0.1164], ["Zn", "4d", 0, 0.5, 0.25], ["Sb", "4c", 0, 0.5, 0], ["Sb", "4e", 0, 0, 0.3168]], "relaxed_in": "r²SCAN+rVV10", "before_relaxation": {"source": "a calculated one from the Materials Project", "space_group": "I4/mmm", "cell": {"a": 4.528, "c": 24.326}, "sites": [["Ba", "4e", 0, 0, 0.1166], ["Zn", "4d", 0, 0.5, 0.25], ["Sb", "4c", 0, 0.5, 0], ["Sb", "4e", 0, 0, 0.3177]]}}, "values": {"formation_energy_eV_per_atom": -0.749, "energy_above_hull_meV_per_atom": 7, "cohesive_energy_eV_per_atom": 3.12, "band_gap_eV": 0.0, "states_at_fermi_level_per_eV_per_atom": 0.13, "unenhanced_sommerfeld_coefficient_mJ_per_K2_per_mol_of_atoms": 0.3, "density_g_per_cm3": 6.23, "volume_Å3_per_atom": 29.73, "magnetic_order": "none", "formation_energy_with_spin_orbit_eV_per_atom": -0.751, "band_gap_with_spin_orbit_eV": 0.0, "states_at_fermi_level_with_spin_orbit_per_eV_per_atom": 0.16, "dimensions_of_bonding": 3, "is_polar": false, "nearest_neighbours_Å": {"Zn–Sb": 2.74, "Sb–Sb": 3.14, "Ba–Sb": 3.53}, "neighbours": {"Ba": "8 Sb (4 at 3.53 and 4 at 3.58 Å) and 4 Zn at 3.91 Å", "Zn": "4 Sb at 2.74 Å, 4 Zn at 3.14 Å and 4 Ba at 3.91 Å", "Sb1": "4 Sb at 3.14 Å and 4 Ba at 3.58 Å", "Sb2": "4 Zn at 2.74 Å and 4 Ba at 3.53 Å"}, "lowest_mixture_of_other_formulas": [{"formula": "BaZn2Sb2", "space_group": "Pnma", "share_of_atoms": 0.625, "formation_energy_eV_per_atom": -0.667, "structure_is_from": "the Materials Project"}, {"formula": "BaSb2", "space_group": "P2_1/m", "share_of_atoms": 0.375, "formation_energy_eV_per_atom": -0.903, "structure_is_from": "the Materials Project"}], "energy_above_that_mixture_meV_per_atom": 6}, "measured": ["Measured: density 6.12 g/cm³ (SrZnBi2 type, single crystal, X-ray density, X-ray diffraction)."], "notes_on_the_results": {"notes": ["The crystal lies 7 meV per atom above another structure of this formula, one built by analogy in space group Pnma. That structure has a formation energy of −0.756 eV per atom and 29.9 Å³ per atom, and is listed with 16 atoms in its primitive cell. On its own mesh of k-points, that structure's gap is zero in r²SCAN+rVV10.", "No moments survive from a start with parallel spins.", "It has no gap, as the valence and conduction bands overlap, by at least 0.32 eV.", "With spin–orbit coupling it has no gap, as the valence and conduction bands overlap by at least 0.31 eV. Without it there is none, as they overlap by at least 0.32 eV. The two overlaps come from different k-points, so a change in them needn't all be the coupling's."], "on_the_method": {"known_error": "On compounds with a large volume per atom in our tests, it missed measured formation enthalpies by 0.06 eV per atom and volumes by 1.7% on average. Its competing phases and elements may have used any of our builds. Put on one zero, their energies agreed within 0.13 meV per atom in nine of ten, but about one magnetic run in fifty ended in another state."}}, "run_times": {"relaxation_and_ground_state": ["r²SCAN+rVV10 single point, 4 runs (8 atoms): from 8 s (128 k-points, light settings) to 16 s (400 k-points) on 4 vCPUs (AMD EPYC), summing to 44 s.", "r²SCAN+rVV10 relaxation (8 atoms, 100 k-points, 5 steps): 17 s on 4 vCPUs (AMD EPYC).", "r²SCAN+rVV10 relaxation (8 atoms, 243 k-points, 5 steps): 11 s on 16 vCPUs (AMD EPYC).", "r²SCAN+rVV10 single point with band energies, 2 runs (8 atoms, 243 k-points): 9 s (bands at 127 k-points) and 11 s (bands at 313 k-points) on 16 vCPUs (AMD EPYC).", "r²SCAN+rVV10 single point with band energies, 2 runs (8 atoms, 243 k-points): 14 s (bands at 36 k-points) and 17 s (bands at 44 k-points) on 4 vCPUs (AMD EPYC).", "r²SCAN+rVV10 single point with density of states (8 atoms, 147 k-points, 1,176-point k-mesh for the density of states): 12 s on 16 vCPUs (AMD EPYC).", "r²SCAN+rVV10+SOC single point with density of states (8 atoms, 147 k-points, 1,176-point k-mesh for the density of states): 22 s on 16 vCPUs (AMD EPYC).", "r²SCAN+rVV10+SOC single point with band energies (8 atoms, 147 k-points, bands at 11 k-points): 12 s on 16 vCPUs (AMD EPYC).", "Together these used 27 vCPU-minutes."]}}